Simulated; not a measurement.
{"formula": "BiGeF7", "space_group": "P2_1", "property": "large polarons", "method": {"name": "r²SCAN, by Fröhlich's model and Feynman's solution of it, from the band masses, the Born charges and the vibrations at Γ", "program": "dft", "known_error": "In our tests on six simple semiconductors and halides, the electrons' coupling lay within 20% of the value that follows from measurements in five (listed by Devreese, arXiv:cond-mat/0004497) and was half of it in CuCl (whose measured phonon we took from memory), and holes, edges of d or f bands and compounds of Pb, Bi or Po weren't tested."}, "notes": ["Spin–orbit coupling is left out. Where an edge is made of the levels of Bi, other than s levels, it can change that carrier's mass severalfold, and the other values change with the mass.", "Masses are in electron masses, at the polar phonons' energy from each band edge, and α is the Fröhlich coupling. The model leaves out short-range forces, which can trap a carrier whatever its α.", "Here k is in the reciprocal vectors of the cell that is given.", "The remaining notes are on the crystal's structure and ground state.", "Without spin–orbit coupling, the gap in r²SCAN of a compound of Pb, Bi or Po can be far wider than the real one, as it is in PbTe and Bi₂Te₃.", "With spin–orbit coupling a gap in r²SCAN is usually too narrow, so it needn't be nearer the real one than the gap without."], "caution": "Some of these results are doubtful; see the notes after them.", "values": {"electron_frohlich_coupling": 5.34, "electron_polaron_binding_meV": 269, "electron_polaron_mass_m_e": null, "hole_frohlich_coupling": 6.56, "hole_polaron_binding_meV": null, "hole_polaron_mass_m_e": null, "mean_longitudinal_polar_phonon_meV": 46}, "structure": {"cell": {"a": 5.972, "b": 5.356, "c": 8.046, "beta": 100.42}, "sites": [["Bi", "2a", 0.1673, 0, 0.1833], ["Ge", "2a", 0.3004, 0.0203, 0.7191], ["F", "2a", 0.0474, 0.8403, 0.7177], ["F", "2a", 0.0884, 0.6513, 0.0335], ["F", "2a", 0.1323, 0.3064, 0.7168], ["F", "2a", 0.2492, 0.0163, 0.4943], ["F", "2a", 0.357, 0.039, 0.9489], ["F", "2a", 0.4523, 0.7126, 0.2842], ["F", "2a", 0.4762, 0.7482, 0.732]], "relaxed_in": "r²SCAN", "starting_structure": "a guess, made by putting other elements into another crystal's structure, and relaxing or resizing it with learned potentials"}, "ground_state": {"method": "r²SCAN", "program": "dft", "energy_above_hull_meV_per_atom": 0, "magnetic_order": "none"}, "notes_on_the_results": {"notes": ["ε∞ is 2.54 and ε₀ is 11.2, and 1/ε∞ − 1/ε₀, as a mean over directions, is 0.305. The longitudinal polar modes that screen most lie between 21 and 83 meV. One mean stands for them only roughly.", "Electrons, at a point near k = (0.46, 0, −0.41): the conductivity mass is 0.90, and α uses ⟨√m⟩² = 0.97. Summed over the polar modes, α is 5.34, and with a mean phonon of 47 meV the length √(ħ/2mω) is 9.2 Å. The polaron is bound by 269 meV, and its mass is 5.5. With the band's anisotropy, the coupling is taken to add to the polaron's mass as α = 5.83 would in a round band. By direction and band, the masses run from about 0.69 to 2.2 or more, so one mass stands for them only roughly. The polaron's mass counts as no value, since at so strong a coupling it rises steeply with any error in α, and the carrier may trap itself. Another valley at a point near k = (0, 0.42, 0.5), 0.12 eV further from the gap, is left out.", "Holes, at Γ: the conductivity mass is 1.3, and α uses ⟨√m⟩² = 1.5. Summed over the polar modes, α is 6.56, and with a mean phonon of 46 meV the length √(ħ/2mω) is 7.5 Å. The polaron is bound by 347 meV, and its mass is 34. With the band's anisotropy, the coupling is taken to add to the polaron's mass as α = 7.77 would in a round band. By direction and band, the masses run from about 0.65 to 3.5 or more, so one mass stands for them only roughly. The polaron's binding and mass count as no value, since so strongly coupled a carrier may well trap itself and hop, which a large polaron's model doesn't describe."]}, "run_times": {"this_property": ["r²SCAN DFPT Γ-point phonons, permittivity and Born charges with their ground state (18 atoms, 36 k-points, further k-points of its own for the field's response): 53 s on 16 vCPUs (AMD EPYC).", "r²SCAN single point with band energies, 2 runs (18 atoms, 36 k-points): 18 s (bands at 105 k-points) and 28 s (bands at 196 k-points) on 16 vCPUs (AMD EPYC).", "r²SCAN single point with band energies, 3 runs (18 atoms, 36 k-points): from 15 s (bands at 14 k-points) to 19 s (bands at 18 k-points) on 4 vCPUs (AMD EPYC), summing to 50 s.", "Together these used 30 vCPU-minutes."]}}